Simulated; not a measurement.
{"material": "amorphous Al₀.₈Hf₀.₂O₁.₁₆N₀.₂₉ on GaN", "family": "amorphous insulators on GaN and silicon carbide", "design": {"channel": "GaN", "host": "Al", "guest": "Hf", "share": 0.2, "nitrogen": 0.2}, "what": "one periodic stack of amorphous Al₀.₈Hf₀.₂O₁.₁₆N₀.₂₉ and GaN(0001), with two interfaces", "formula": "Al40Ga120Hf10H18N136O65", "method": "Quenched from the melt with the learned potential PET-MAD, and partly relaxed in r²SCAN with the channel's inner planes held. The barriers use this stack's line-up, HSE06 edges for the channel, and dielectric-dependent PBE0 edges for the vibrating glass. The channel is two mirrored halves, whose backs are capped with hydrogen and face each other across a gap.", "check_against_measurements": {"summary": "Barriers for holes were compared with 18 photoemission values from three groups, mostly of simple oxides on GaN. A change of insulator within one group's values was 0.63 eV off, against 1.03 eV for predicting no change, but among the metal oxides alone it was hardly better than predicting no change. Barriers for electrons failed the same check (1.6 eV off, no better than no change), and oxynitrides, the interface's own dipole and the other properties are unchecked.", "properties": {"barrier for holes": {"bar": "missed, with an error in a change of 0.63 eV, where 0.5 was allowed and predicting no change gives 1.03", "least_change_taken_as_resolved": "0.65 eV"}}, "failed": {"barrier for electrons": "an error in a change of 1.63 eV, against a bar of 0.50 and 1.60 for predicting no change"}}, "known_limit": "Against 12 measured cases on GaN and SiC, ten of this method's conduction edges were within about 0.8 eV, as often high as low. MgO's was about 3 eV too low, and that of an oxide of Al and Ti 1.5 eV too high. So a change in the barrier for electrons between insulators was no better than predicting none.", "caveats": ["By our own rule, a cell is partly crystallised if its cations' strongest Bragg peak is over half a perfect crystal's. Glassy ones have 0.15 to 0.4 of it, and some lie between.", "The hybrid's gaps of these glasses can miss those of real films by about 2 eV either way. Silica's is 9.9 eV against a measured 8.9 (Afanas'ev and Stesmans, 2000), and MgO's barriers on GaN are 2.3 eV for holes and 0.1 for electrons, against a measured 1.2 and 2.8 (Supardan and colleagues, 2019)."], "against_photoemission": "This very pair wasn't compared. In the check's Al₂O₃ on GaN, the insulator's conduction edge over the channel's valence edge is 0.13 eV above the median of 3 series of measurements (whose values span 0.8 eV), and the barrier for holes is within 0.1 eV of the median of 2 series of measurements (whose values span 0.8 eV). Nitrogen moves the valence edge, and this design may miss by another amount.", "quench_ps": 13.8, "partly_crystallised": false, "strongest_bragg_peak_of_the_cations": 0.161, "barriers_ev": {"electrons": 1.903, "holes": 0.754}, "r2scan_gap_at_one_k_point_ev": 1.404, "largest_force_left_ev_angstrom": 0.064, "structure_from_learned_potential": {"lattice_angstrom": [[9.567, 5.524, 0.0], [-9.567, 5.524, 0.0], [0.0, 0.0, 45.411]], "sites_fractional": [["Ga", 0.9957, 0.4994, 0.6159], ["Ga", 0.1668, 0.8355, 0.6215], ["Ga", 0.0079, 0.0111, 0.6196], ["Ga", 0.1715, 0.3397, 0.6143], ["Ga", 0.3362, 0.6753, 0.6156], ["Ga", 0.3275, 0.1645, 0.6175], ["Ga", 0.5012, 0.5072, 0.6163], ["Ga", 0.6763, 0.8412, 0.6183], ["Ga", 0.5061, 0.0105, 0.6193], ["Ga", 0.6594, 0.3399, 0.6187], ["Ga", 0.8333, 0.6732, 0.6179], ["Ga", 0.8366, 0.1734, 0.6153], ["N", 0.1651, 0.6701, 0.6043], ["N", 0.3341, 0.9997, 0.6047], ["N", 0.1691, 0.1717, 0.6023], ["N", 0.3374, 0.5104, 0.6022], ["N", 0.5073, 0.8433, 0.6049], ["N", 0.4929, 0.3349, 0.6034], ["N", 0.6674, 0.6727, 0.6028], ["N", 0.8398, 0.0075, 0.6031], ["N", 0.668, 0.1764, 0.6048], ["N", 0.8284, 0.5018, 0.6035], ["N", 0.0047, 0.8407, 0.6051], ["N", 0.0035, 0.3383, 0.6022], ["Ga", 0.1663, 0.6679, 0.5608], ["Ga", 0.3329, 0.9991, 0.5614], ["Ga", 0.1666, 0.1661, 0.56], ["Ga", 0.3345, 0.5015, 0.5597], ["Ga", 0.5022, 0.8354, 0.5611], ["Ga", 0.4988, 0.3331, 0.5605], ["Ga", 0.6672, 0.6678, 0.5604], ["Ga", 0.8348, 0.0004, 0.5606], ["Ga", 0.6661, 0.1679, 0.5609], ["Ga", 0.8318, 0.5, 0.5607], ["Ga", 0.0013, 0.8347, 0.5617], ["Ga", 0.0004, 0.334, 0.5596], ["N", 0.0, 0.5, 0.5466], ["N", 0.1667, 0.8333, 0.5466], ["N", 0.0, 0.0, 0.5466], ["N", 0.1667, 0.3333, 0.5466], ["N", 0.3333, 0.6667, 0.5466], ["N", 0.3333, 0.1667, 0.5466], ["N", 0.5, 0.5, 0.5466], ["N", 0.6667, 0.8333, 0.5466], ["N", 0.5, 0.0, 0.5466], ["N", 0.6667, 0.3333, 0.5466], ["N", 0.8333, 0.6667, 0.5466], ["N", 0.8333, 0.1667, 0.5466], ["Ga", 0.0, 0.5, 0.5035], ["Ga", 0.1667, 0.8333, 0.5035], ["Ga", 0.0, 0.0, 0.5035], ["Ga", 0.1667, 0.3333, 0.5035], ["Ga", 0.3333, 0.6667, 0.5035], ["Ga", 0.3333, 0.1667, 0.5035], ["Ga", 0.5, 0.5, 0.5035], ["Ga", 0.6667, 0.8333, 0.5035], ["Ga", 0.5, 0.0, 0.5035], ["Ga", 0.6667, 0.3333, 0.5035], ["Ga", 0.8333, 0.6667, 0.5035], ["Ga", 0.8333, 0.1667, 0.5035], ["N", 0.1667, 0.6667, 0.4894], ["N", 0.3333, 1.0, 0.4894], ["N", 0.1667, 0.1667, 0.4894], ["N", 0.3333, 0.5, 0.4894], ["N", 0.5, 0.8333, 0.4894], ["N", 0.5, 0.3333, 0.4894], ["N", 0.6667, 0.6667, 0.4894], ["N", 0.8333, 1.0, 0.4894], ["N", 0.6667, 0.1667, 0.4894], ["N", 0.8333, 0.5, 0.4894], ["N", 0.0, 0.8333, 0.4894], ["N", 1.0, 0.3333, 0.4894], ["Ga", 0.1667, 0.6667, 0.4463], ["Ga", 0.3333, 1.0, 0.4463], ["Ga", 0.1667, 0.1667, 0.4463], ["Ga", 0.3333, 0.5, 0.4463], ["Ga", 0.5, 0.8333, 0.4463], ["Ga", 0.5, 0.3333, 0.4463], ["Ga", 0.6667, 0.6667, 0.4463], ["Ga", 0.8333, 1.0, 0.4463], ["Ga", 0.6667, 0.1667, 0.4463], ["Ga", 0.8333, 0.5, 0.4463], ["Ga", 0.0, 0.8333, 0.4463], ["Ga", 1.0, 0.3333, 0.4463], ["N", 0.0, 0.5, 0.4322], ["N", 0.1667, 0.8333, 0.4322], ["N", 0.0, 0.0, 0.4322], ["N", 0.1667, 0.3333, 0.4322], ["N", 0.3333, 0.6667, 0.4322], ["N", 0.3333, 0.1667, 0.4322], ["N", 0.5, 0.5, 0.4322], ["N", 0.6667, 0.8333, 0.4322], ["N", 0.5, 0.0, 0.4322], ["N", 0.6667, 0.3333, 0.4322], ["N", 0.8333, 0.6667, 0.4322], ["N", 0.8333, 0.1667, 0.4322], ["Ga", 0.0, 0.5, 0.3891], ["Ga", 0.1667, 0.8333, 0.3891], ["Ga", 0.0, 0.0, 0.3891], ["Ga", 0.1667, 0.3333, 0.3891], ["Ga", 0.3333, 0.6667, 0.3891], ["Ga", 0.3333, 0.1667, 0.3891], ["Ga", 0.5, 0.5, 0.3891], ["Ga", 0.6667, 0.8333, 0.3891], ["Ga", 0.5, 0.0, 0.3891], ["Ga", 0.6667, 0.3333, 0.3891], ["Ga", 0.8333, 0.6667, 0.3891], ["Ga", 0.8333, 0.1667, 0.3891], ["N", 0.1667, 0.6667, 0.375], ["N", 0.3333, 1.0, 0.375], ["N", 0.1667, 0.1667, 0.375], ["N", 0.3333, 0.5, 0.375], ["N", 0.5, 0.8333, 0.375], ["N", 0.5, 0.3333, 0.375], ["N", 0.6667, 0.6667, 0.375], ["N", 0.8333, 1.0, 0.375], ["N", 0.6667, 0.1667, 0.375], ["N", 0.8333, 0.5, 0.375], ["N", 0.0, 0.8333, 0.375], ["N", 1.0, 0.3333, 0.375], ["H", 0.3333, 1.0, 0.3525], ["H", 0.1667, 0.1667, 0.3525], ["H", 0.3333, 0.5, 0.3525], ["H", 0.5, 0.8333, 0.3525], ["H", 0.6667, 0.6667, 0.3525], ["H", 0.6667, 0.1667, 0.3525], ["H", 0.8333, 0.5, 0.3525], ["H", 0.0, 0.8333, 0.3525], ["H", 1.0, 0.3333, 0.3525], ["Ga", 0.0053, 0.5052, 0.0018], ["Ga", 0.1727, 0.8364, 0.0007], ["Ga", 0.0071, 0.9978, 0.0005], ["Ga", 0.1693, 0.3255, 0.9998], ["Ga", 0.3346, 0.6588, 0.9989], ["Ga", 0.3396, 0.167, 0.9974], ["Ga", 0.5035, 0.4981, 0.0027], ["Ga", 0.6671, 0.8297, 0.9989], ["Ga", 0.51, 0.9943, 0.9968], ["Ga", 0.6657, 0.3329, 0.0019], ["Ga", 0.839, 0.6682, 0.0043], ["Ga", 0.8367, 0.1713, 0.0008], ["N", 0.1741, 0.6659, 0.0145], ["N", 0.3456, 0.0035, 0.0116], ["N", 0.1748, 0.1664, 0.0149], ["N", 0.3338, 0.4945, 0.0141], ["N", 0.4996, 0.8268, 0.0134], ["N", 0.5002, 0.3308, 0.0147], ["N", 0.6688, 0.6658, 0.0152], ["N", 0.8352, 0.0002, 0.0121], ["N", 0.6662, 0.1644, 0.014], ["N", 0.8345, 0.4971, 0.0157], ["N", 0.0048, 0.833, 0.0165], ["N", 0.0064, 0.3354, 0.0133], ["Ga", 0.1682, 0.6669, 0.0573], ["Ga", 0.3358, 0.0014, 0.0559], ["Ga", 0.1685, 0.167, 0.0572], ["Ga", 0.3327, 0.4995, 0.0572], ["Ga", 0.4995, 0.8326, 0.0566], ["Ga", 0.4991, 0.3321, 0.0576], ["Ga", 0.6668, 0.6671, 0.0579], ["Ga", 0.8336, 0.9996, 0.0564], ["Ga", 0.6656, 0.1653, 0.0571], ["Ga", 0.8334, 0.4993, 0.0582], ["Ga", 0.0013, 0.8341, 0.0583], ["Ga", 0.0013, 0.3337, 0.0571], ["N", 0.0, 0.5, 0.0713], ["N", 0.1667, 0.8333, 0.0713], ["N", 0.0, 0.0, 0.0713], ["N", 0.1667, 0.3333, 0.0713], ["N", 0.3333, 0.6667, 0.0713], ["N", 0.3333, 0.1667, 0.0713], ["N", 0.5, 0.5, 0.0713], ["N", 0.6667, 0.8333, 0.0713], ["N", 0.5, 0.0, 0.0713], ["N", 0.6667, 0.3333, 0.0713], ["N", 0.8333, 0.6667, 0.0713], ["N", 0.8333, 0.1667, 0.0713], ["Ga", 0.0, 0.5, 0.1144], ["Ga", 0.1667, 0.8333, 0.1144], ["Ga", 0.0, 0.0, 0.1144], ["Ga", 0.1667, 0.3333, 0.1144], ["Ga", 0.3333, 0.6667, 0.1144], ["Ga", 0.3333, 0.1667, 0.1144], ["Ga", 0.5, 0.5, 0.1144], ["Ga", 0.6667, 0.8333, 0.1144], ["Ga", 0.5, 0.0, 0.1144], ["Ga", 0.6667, 0.3333, 0.1144], ["Ga", 0.8333, 0.6667, 0.1144], ["Ga", 0.8333, 0.1667, 0.1144], ["N", 0.1667, 0.6667, 0.1285], ["N", 0.3333, 1.0, 0.1285], ["N", 0.1667, 0.1667, 0.1285], ["N", 0.3333, 0.5, 0.1285], ["N", 0.5, 0.8333, 0.1285], ["N", 0.5, 0.3333, 0.1285], ["N", 0.6667, 0.6667, 0.1285], ["N", 0.8333, 1.0, 0.1285], ["N", 0.6667, 0.1667, 0.1285], ["N", 0.8333, 0.5, 0.1285], ["N", 0.0, 0.8333, 0.1285], ["N", 1.0, 0.3333, 0.1285], ["Ga", 0.1667, 0.6667, 0.1716], ["Ga", 0.3333, 1.0, 0.1716], ["Ga", 0.1667, 0.1667, 0.1716], ["Ga", 0.3333, 0.5, 0.1716], ["Ga", 0.5, 0.8333, 0.1716], ["Ga", 0.5, 0.3333, 0.1716], ["Ga", 0.6667, 0.6667, 0.1716], ["Ga", 0.8333, 1.0, 0.1716], ["Ga", 0.6667, 0.1667, 0.1716], ["Ga", 0.8333, 0.5, 0.1716], ["Ga", 0.0, 0.8333, 0.1716], ["Ga", 1.0, 0.3333, 0.1716], ["N", 0.0, 0.5, 0.1857], ["N", 0.1667, 0.8333, 0.1857], ["N", 0.0, 0.0, 0.1857], ["N", 0.1667, 0.3333, 0.1857], ["N", 0.3333, 0.6667, 0.1857], ["N", 0.3333, 0.1667, 0.1857], ["N", 0.5, 0.5, 0.1857], ["N", 0.6667, 0.8333, 0.1857], ["N", 0.5, 0.0, 0.1857], ["N", 0.6667, 0.3333, 0.1857], ["N", 0.8333, 0.6667, 0.1857], ["N", 0.8333, 0.1667, 0.1857], ["Ga", 0.0, 0.5, 0.2288], ["Ga", 0.1667, 0.8333, 0.2288], ["Ga", 0.0, 0.0, 0.2288], ["Ga", 0.1667, 0.3333, 0.2288], ["Ga", 0.3333, 0.6667, 0.2288], ["Ga", 0.3333, 0.1667, 0.2288], ["Ga", 0.5, 0.5, 0.2288], ["Ga", 0.6667, 0.8333, 0.2288], ["Ga", 0.5, 0.0, 0.2288], ["Ga", 0.6667, 0.3333, 0.2288], ["Ga", 0.8333, 0.6667, 0.2288], ["Ga", 0.8333, 0.1667, 0.2288], ["N", 0.1667, 0.6667, 0.2429], ["N", 0.3333, 1.0, 0.2429], ["N", 0.1667, 0.1667, 0.2429], ["N", 0.3333, 0.5, 0.2429], ["N", 0.5, 0.8333, 0.2429], ["N", 0.5, 0.3333, 0.2429], ["N", 0.6667, 0.6667, 0.2429], ["N", 0.8333, 1.0, 0.2429], ["N", 0.6667, 0.1667, 0.2429], ["N", 0.8333, 0.5, 0.2429], ["N", 0.0, 0.8333, 0.2429], ["N", 1.0, 0.3333, 0.2429], ["H", 0.3333, 1.0, 0.2653], ["H", 0.1667, 0.1667, 0.2653], ["H", 0.3333, 0.5, 0.2653], ["H", 0.5, 0.8333, 0.2653], ["H", 0.6667, 0.6667, 0.2653], ["H", 0.6667, 0.1667, 0.2653], ["H", 0.8333, 0.5, 0.2653], ["H", 0.0, 0.8333, 0.2653], ["H", 1.0, 0.3333, 0.2653], ["O", 0.6537, 0.6424, 0.7043], ["N", 0.3749, 0.4052, 0.9069], ["Al", 0.8072, 0.416, 0.8366], ["Al", 0.6372, 0.9289, 0.8801], ["N", 0.1557, 0.077, 0.7199], ["O", 0.9226, 0.0856, 0.7565], ["Al", 0.1648, 0.5099, 0.7289], ["N", 0.901, 0.0722, 0.8134], ["N", 0.104, 0.0071, 0.8346], ["O", 0.355, 0.6256, 0.9577], ["O", 0.0614, 0.0088, 0.9635], ["O", 0.3857, 0.3116, 0.701], ["Al", 0.2463, 0.7507, 0.776], ["Al", 0.2624, 0.1498, 0.8185], ["O", 0.6188, 0.3366, 0.8264], ["N", 0.2292, 0.2202, 0.7836], ["O", 0.2102, 0.3683, 0.6539], ["O", 0.5584, 0.5416, 0.8545], ["Al", 0.3501, 0.8403, 0.6729], ["O", 0.9099, 0.8265, 0.8779], ["Al", 0.4747, 0.7887, 0.9371], ["Al", 0.8395, 0.1562, 0.7322], ["O", 0.8115, 0.2689, 0.8536], ["O", 0.5141, 0.4998, 0.9602], ["Al", 0.0034, 0.6899, 0.9489], ["O", 0.0573, 0.2271, 0.873], ["Al", 0.3023, 0.4165, 0.7779], ["N", 0.8153, 0.66, 0.6583], ["O", 0.4012, 0.9108, 0.7682], ["O", 0.8411, 0.6776, 0.9632], ["Al", 0.3469, 0.5283, 0.6706], ["O", 0.6549, 0.0201, 0.7356], ["Al", 0.0881, 0.8923, 0.8923], ["Al", 0.9685, 0.3904, 0.785], ["Hf", 0.3343, 0.7697, 0.8778], ["O", 0.772, 0.4864, 0.6988], ["O", 0.5003, 0.527, 0.6577], ["N", 0.0341, 0.0478, 0.6615], ["O", 0.434, 0.4308, 0.752], ["Al", 0.3424, 0.4667, 0.9437], ["O", 0.9724, 0.8154, 0.7023], ["O", 0.7555, 0.2349, 0.7037], ["Al", 0.5261, 0.587, 0.8909], ["O", 0.6866, 0.7989, 0.817], ["O", 0.1902, 0.844, 0.8684], ["O", 0.7325, 0.8748, 0.6577], ["O", 0.636, 0.0532, 0.7978], ["Al", 0.66, 0.3937, 0.7876], ["Al", 0.5565, 0.6132, 0.8182], ["O", 0.2608, 0.4662, 0.7043], ["N", 0.0585, 0.3517, 0.8147], ["O", 0.4384, 0.8762, 0.7065], ["O", 0.5021, 0.9077, 0.8569], ["O", 0.5655, 0.9643, 0.958], ["O", 0.563, 0.284, 0.8869], ["O", 0.5964, 0.3403, 0.6586], ["O", 0.1371, 0.4038, 0.7611], ["N", 0.6712, 0.5733, 0.912], ["Al", 0.8298, 0.3681, 0.9477], ["O", 0.8215, 0.5303, 0.8631], ["O", 0.255, 0.5757, 0.8634], ["O", 0.3413, 0.2638, 0.8502], ["O", 0.8217, 0.2147, 0.9612], ["Al", 0.1258, 0.9601, 0.682], ["N", 0.1392, 0.0812, 0.9038], ["O", 0.2822, 0.6745, 0.7457], ["O", 0.8362, 0.9441, 0.7063], ["Hf", 0.8908, 0.9025, 0.8371], ["Al", 0.9415, 0.2164, 0.8427], ["Al", 0.4868, 0.0645, 0.7903], ["Hf", 0.8994, 0.6676, 0.7807], ["O", 0.3464, 0.6834, 0.6581], ["O", 0.6665, 0.3501, 0.9602], ["Al", 0.0462, 0.1901, 0.7882], ["Hf", 0.7292, 0.9541, 0.7858], ["Hf", 0.1731, 0.2335, 0.6895], ["O", 0.1597, 0.8118, 0.9623], ["O", 0.2981, 0.1288, 0.6589], ["N", 0.0037, 0.4977, 0.713], ["N", 0.8413, 0.7923, 0.7577], ["O", 0.197, 0.3143, 0.9582], ["N", 0.1736, 0.8242, 0.6653], ["O", 0.8555, 0.2965, 0.755], ["O", 0.5175, 0.226, 0.7723], ["O", 0.5713, 0.7695, 0.7582], ["O", 0.7419, 0.4849, 0.7524], ["Al", 0.2326, 0.2547, 0.8818], ["O", 0.9819, 0.2223, 0.7022], ["Al", 0.1845, 0.143, 0.9434], ["Hf", 0.3622, 0.223, 0.7429], ["O", 0.6631, 0.0804, 0.9024], ["Al", 0.9574, 0.0679, 0.8963], ["Al", 0.8149, 0.4038, 0.728], ["O", 0.3436, 0.8078, 0.919], ["Al", 0.5753, 0.0658, 0.7049], ["N", 0.5386, 0.7551, 0.9], ["Al", 0.7108, 0.2453, 0.8867], ["Al", 0.6529, 0.5159, 0.6761], ["Al", 0.4512, 0.2195, 0.6797], ["Al", 0.2286, 0.5362, 0.8259], ["O", 0.8603, 0.0367, 0.9273], ["O", 0.8159, 0.3701, 0.9112], ["O", 0.9971, 0.7225, 0.9119], ["O", 0.4963, 0.0105, 0.661], ["Al", 0.6861, 0.6605, 0.9472], ["O", 0.9747, 0.5201, 0.9611], ["O", 0.4727, 0.1456, 0.7123], ["Hf", 0.1496, 0.8564, 0.8253], ["N", 0.3772, 0.542, 0.8068], ["Hf", 0.6389, 0.6341, 0.7486], ["Hf", 0.5377, 0.3593, 0.9275], ["Al", 0.7947, 0.7863, 0.6839], ["Al", 0.528, 0.3633, 0.8551], ["Al", 0.7289, 0.0661, 0.9379], ["O", 0.3386, 0.0366, 0.8121], ["O", 0.3638, 0.2013, 0.9547], ["Al", 0.8708, 0.0432, 0.673], ["O", 0.6487, 0.5566, 0.7931], ["N", 0.8651, 0.468, 0.7989], ["Al", 0.4685, 0.8352, 0.742], ["O", 0.9678, 0.4745, 0.6561], ["O", 0.8167, 0.9988, 0.8684], ["O", 0.8508, 0.1787, 0.6559], ["O", 0.9299, 0.747, 0.8207], ["O", 0.2157, 0.6877, 0.8125], ["Al", 0.9598, 0.945, 0.7329], ["Hf", 0.9682, 0.6319, 0.6836], ["Al", 0.8375, 0.6426, 0.8904], ["O", 0.1069, 0.7849, 0.777], ["O", 0.6447, 0.7854, 0.9589], ["Al", 0.9203, 0.3312, 0.6819]]}, "structure_after_r2scan": {"lattice_angstrom": [[9.567, 5.524, 0.0], [-9.567, 5.524, 0.0], [0.0, 0.0, 45.411]], "sites_fractional": [["Ga", 0.9926, 0.4972, 0.6161], ["Ga", 0.1632, 0.8338, 0.6216], ["Ga", 0.0044, 0.0095, 0.6198], ["Ga", 0.1685, 0.3378, 0.6143], ["Ga", 0.3331, 0.6732, 0.6159], ["Ga", 0.3247, 0.1631, 0.6178], ["Ga", 0.4978, 0.5055, 0.6165], ["Ga", 0.673, 0.8391, 0.6184], ["Ga", 0.5022, 0.0082, 0.6194], ["Ga", 0.656, 0.3381, 0.619], ["Ga", 0.8293, 0.6707, 0.6181], ["Ga", 0.8334, 0.1716, 0.6155], ["N", 0.1622, 0.6683, 0.6045], ["N", 0.3311, 0.9986, 0.6047], ["N", 0.1665, 0.1702, 0.6024], ["N", 0.3343, 0.5088, 0.6022], ["N", 0.5042, 0.8413, 0.605], ["N", 0.4903, 0.3338, 0.6034], ["N", 0.6641, 0.671, 0.6028], ["N", 0.8365, 0.0058, 0.6031], ["N", 0.6648, 0.1746, 0.6048], ["N", 0.8256, 0.4999, 0.6036], ["N", 0.0012, 0.8389, 0.6052], ["N", 0.0006, 0.3365, 0.6023], ["Ga", 0.1658, 0.6677, 0.561], ["Ga", 0.3325, 0.9991, 0.5615], ["Ga", 0.1664, 0.166, 0.5602], ["Ga", 0.3342, 0.5015, 0.5598], ["Ga", 0.5018, 0.8352, 0.5613], ["Ga", 0.4984, 0.333, 0.5607], ["Ga", 0.6668, 0.6676, 0.5605], ["Ga", 0.8345, 0.0002, 0.5607], ["Ga", 0.6656, 0.1678, 0.5611], ["Ga", 0.8314, 0.4998, 0.5608], ["Ga", 0.0008, 0.8345, 0.5619], ["Ga", 0.0001, 0.3338, 0.5598], ["N", 0.0, 0.5, 0.5466], ["N", 0.1667, 0.8333, 0.5466], ["N", 0.0, 0.0, 0.5466], ["N", 0.1667, 0.3333, 0.5466], ["N", 0.3333, 0.6667, 0.5466], ["N", 0.3333, 0.1667, 0.5466], ["N", 0.5, 0.5, 0.5466], ["N", 0.6667, 0.8333, 0.5466], ["N", 0.5, 0.0, 0.5466], ["N", 0.6667, 0.3333, 0.5466], ["N", 0.8333, 0.6667, 0.5466], ["N", 0.8333, 0.1667, 0.5466], ["Ga", 0.0, 0.5, 0.5035], ["Ga", 0.1667, 0.8333, 0.5035], ["Ga", 0.0, 0.0, 0.5035], ["Ga", 0.1667, 0.3333, 0.5035], ["Ga", 0.3333, 0.6667, 0.5035], ["Ga", 0.3333, 0.1667, 0.5035], ["Ga", 0.5, 0.5, 0.5035], ["Ga", 0.6667, 0.8333, 0.5035], ["Ga", 0.5, 0.0, 0.5035], ["Ga", 0.6667, 0.3333, 0.5035], ["Ga", 0.8333, 0.6667, 0.5035], ["Ga", 0.8333, 0.1667, 0.5035], ["N", 0.1667, 0.6667, 0.4894], ["N", 0.3333, 1.0, 0.4894], ["N", 0.1667, 0.1667, 0.4894], ["N", 0.3333, 0.5, 0.4894], ["N", 0.5, 0.8333, 0.4894], ["N", 0.5, 0.3333, 0.4894], ["N", 0.6667, 0.6667, 0.4894], ["N", 0.8333, 1.0, 0.4894], ["N", 0.6667, 0.1667, 0.4894], ["N", 0.8333, 0.5, 0.4894], ["N", 0.0, 0.8333, 0.4894], ["N", 1.0, 0.3333, 0.4894], ["Ga", 0.1667, 0.6667, 0.4463], ["Ga", 0.3333, 1.0, 0.4463], ["Ga", 0.1667, 0.1667, 0.4463], ["Ga", 0.3333, 0.5, 0.4463], ["Ga", 0.5, 0.8333, 0.4463], ["Ga", 0.5, 0.3333, 0.4463], ["Ga", 0.6667, 0.6667, 0.4463], ["Ga", 0.8333, 1.0, 0.4463], ["Ga", 0.6667, 0.1667, 0.4463], ["Ga", 0.8333, 0.5, 0.4463], ["Ga", 0.0, 0.8333, 0.4463], ["Ga", 1.0, 0.3333, 0.4463], ["N", 0.0, 0.5, 0.4322], ["N", 0.1667, 0.8333, 0.4322], ["N", 0.0, 0.0, 0.4322], ["N", 0.1667, 0.3333, 0.4322], ["N", 0.3333, 0.6667, 0.4322], ["N", 0.3333, 0.1667, 0.4322], ["N", 0.5, 0.5, 0.4322], ["N", 0.6667, 0.8333, 0.4322], ["N", 0.5, 0.0, 0.4322], ["N", 0.6667, 0.3333, 0.4322], ["N", 0.8333, 0.6667, 0.4322], ["N", 0.8333, 0.1667, 0.4322], ["Ga", 0.0, 0.5, 0.3891], ["Ga", 0.1667, 0.8333, 0.3891], ["Ga", 0.0, 0.0, 0.3891], ["Ga", 0.1667, 0.3333, 0.3891], ["Ga", 0.3333, 0.6667, 0.3891], ["Ga", 0.3333, 0.1667, 0.3891], ["Ga", 0.5, 0.5, 0.3891], ["Ga", 0.6667, 0.8333, 0.3891], ["Ga", 0.5, 0.0, 0.3891], ["Ga", 0.6667, 0.3333, 0.3891], ["Ga", 0.8333, 0.6667, 0.3891], ["Ga", 0.8333, 0.1667, 0.3891], ["N", 0.1667, 0.6667, 0.375], ["N", 0.3333, 1.0, 0.375], ["N", 0.1667, 0.1667, 0.375], ["N", 0.3333, 0.5, 0.375], ["N", 0.5, 0.8333, 0.375], ["N", 0.5, 0.3333, 0.375], ["N", 0.6667, 0.6667, 0.375], ["N", 0.8333, 1.0, 0.375], ["N", 0.6667, 0.1667, 0.375], ["N", 0.8333, 0.5, 0.375], ["N", 0.0, 0.8333, 0.375], ["N", 1.0, 0.3333, 0.375], ["H", 0.3333, 1.0, 0.3525], ["H", 0.1667, 0.1667, 0.3525], ["H", 0.3333, 0.5, 0.3525], ["H", 0.5, 0.8333, 0.3525], ["H", 0.6667, 0.6667, 0.3525], ["H", 0.6667, 0.1667, 0.3525], ["H", 0.8333, 0.5, 0.3525], ["H", 0.0, 0.8333, 0.3525], ["H", 1.0, 0.3333, 0.3525], ["Ga", 0.0029, 0.502, 0.0008], ["Ga", 0.1692, 0.8328, 0.0007], ["Ga", 0.0061, 0.9961, 0.0002], ["Ga", 0.168, 0.3229, 0.9995], ["Ga", 0.3331, 0.6558, 0.9987], ["Ga", 0.3382, 0.165, 0.9968], ["Ga", 0.5018, 0.4952, 0.002], ["Ga", 0.6656, 0.8263, 0.9988], ["Ga", 0.5063, 0.9903, 0.9967], ["Ga", 0.6624, 0.3307, 0.0037], ["Ga", 0.8366, 0.6655, 0.004], ["Ga", 0.8335, 0.1678, 0.0003], ["N", 0.1716, 0.6618, 0.0143], ["N", 0.3426, 0.0004, 0.0115], ["N", 0.1734, 0.1643, 0.0149], ["N", 0.3325, 0.4922, 0.014], ["N", 0.4981, 0.8242, 0.0135], ["N", 0.4962, 0.3284, 0.0153], ["N", 0.667, 0.6625, 0.0153], ["N", 0.8341, 0.9985, 0.012], ["N", 0.6637, 0.1608, 0.0141], ["N", 0.8346, 0.496, 0.0159], ["N", 0.0023, 0.8307, 0.0164], ["N", 0.0039, 0.3324, 0.0127], ["Ga", 0.1679, 0.6662, 0.057], ["Ga", 0.3356, 0.0012, 0.0557], ["Ga", 0.1684, 0.1668, 0.057], ["Ga", 0.3327, 0.4992, 0.057], ["Ga", 0.4992, 0.8322, 0.0565], ["Ga", 0.498, 0.332, 0.0577], ["Ga", 0.6665, 0.6666, 0.0578], ["Ga", 0.8336, 0.9994, 0.0562], ["Ga", 0.6653, 0.1645, 0.0571], ["Ga", 0.834, 0.4998, 0.0582], ["Ga", 0.001, 0.8339, 0.0581], ["Ga", 0.0012, 0.3335, 0.0567], ["N", 0.0, 0.5, 0.0713], ["N", 0.1667, 0.8333, 0.0713], ["N", 0.0, 0.0, 0.0713], ["N", 0.1667, 0.3333, 0.0713], ["N", 0.3333, 0.6667, 0.0713], ["N", 0.3333, 0.1667, 0.0713], ["N", 0.5, 0.5, 0.0713], ["N", 0.6667, 0.8333, 0.0713], ["N", 0.5, 0.0, 0.0713], ["N", 0.6667, 0.3333, 0.0713], ["N", 0.8333, 0.6667, 0.0713], ["N", 0.8333, 0.1667, 0.0713], ["Ga", 0.0, 0.5, 0.1144], ["Ga", 0.1667, 0.8333, 0.1144], ["Ga", 0.0, 0.0, 0.1144], ["Ga", 0.1667, 0.3333, 0.1144], ["Ga", 0.3333, 0.6667, 0.1144], ["Ga", 0.3333, 0.1667, 0.1144], ["Ga", 0.5, 0.5, 0.1144], ["Ga", 0.6667, 0.8333, 0.1144], ["Ga", 0.5, 0.0, 0.1144], ["Ga", 0.6667, 0.3333, 0.1144], ["Ga", 0.8333, 0.6667, 0.1144], ["Ga", 0.8333, 0.1667, 0.1144], ["N", 0.1667, 0.6667, 0.1285], ["N", 0.3333, 1.0, 0.1285], ["N", 0.1667, 0.1667, 0.1285], ["N", 0.3333, 0.5, 0.1285], ["N", 0.5, 0.8333, 0.1285], ["N", 0.5, 0.3333, 0.1285], ["N", 0.6667, 0.6667, 0.1285], ["N", 0.8333, 1.0, 0.1285], ["N", 0.6667, 0.1667, 0.1285], ["N", 0.8333, 0.5, 0.1285], ["N", 0.0, 0.8333, 0.1285], ["N", 1.0, 0.3333, 0.1285], ["Ga", 0.1667, 0.6667, 0.1716], ["Ga", 0.3333, 1.0, 0.1716], ["Ga", 0.1667, 0.1667, 0.1716], ["Ga", 0.3333, 0.5, 0.1716], ["Ga", 0.5, 0.8333, 0.1716], ["Ga", 0.5, 0.3333, 0.1716], ["Ga", 0.6667, 0.6667, 0.1716], ["Ga", 0.8333, 1.0, 0.1716], ["Ga", 0.6667, 0.1667, 0.1716], ["Ga", 0.8333, 0.5, 0.1716], ["Ga", 0.0, 0.8333, 0.1716], ["Ga", 1.0, 0.3333, 0.1716], ["N", 0.0, 0.5, 0.1857], ["N", 0.1667, 0.8333, 0.1857], ["N", 0.0, 0.0, 0.1857], ["N", 0.1667, 0.3333, 0.1857], ["N", 0.3333, 0.6667, 0.1857], ["N", 0.3333, 0.1667, 0.1857], ["N", 0.5, 0.5, 0.1857], ["N", 0.6667, 0.8333, 0.1857], ["N", 0.5, 0.0, 0.1857], ["N", 0.6667, 0.3333, 0.1857], ["N", 0.8333, 0.6667, 0.1857], ["N", 0.8333, 0.1667, 0.1857], ["Ga", 0.0, 0.5, 0.2288], ["Ga", 0.1667, 0.8333, 0.2288], ["Ga", 0.0, 0.0, 0.2288], ["Ga", 0.1667, 0.3333, 0.2288], ["Ga", 0.3333, 0.6667, 0.2288], ["Ga", 0.3333, 0.1667, 0.2288], ["Ga", 0.5, 0.5, 0.2288], ["Ga", 0.6667, 0.8333, 0.2288], ["Ga", 0.5, 0.0, 0.2288], ["Ga", 0.6667, 0.3333, 0.2288], ["Ga", 0.8333, 0.6667, 0.2288], ["Ga", 0.8333, 0.1667, 0.2288], ["N", 0.1667, 0.6667, 0.2429], ["N", 0.3333, 1.0, 0.2429], ["N", 0.1667, 0.1667, 0.2429], ["N", 0.3333, 0.5, 0.2429], ["N", 0.5, 0.8333, 0.2429], ["N", 0.5, 0.3333, 0.2429], ["N", 0.6667, 0.6667, 0.2429], ["N", 0.8333, 1.0, 0.2429], ["N", 0.6667, 0.1667, 0.2429], ["N", 0.8333, 0.5, 0.2429], ["N", 0.0, 0.8333, 0.2429], ["N", 1.0, 0.3333, 0.2429], ["H", 0.3333, 1.0, 0.2653], ["H", 0.1667, 0.1667, 0.2653], ["H", 0.3333, 0.5, 0.2653], ["H", 0.5, 0.8333, 0.2653], ["H", 0.6667, 0.6667, 0.2653], ["H", 0.6667, 0.1667, 0.2653], ["H", 0.8333, 0.5, 0.2653], ["H", 0.0, 0.8333, 0.2653], ["H", 1.0, 0.3333, 0.2653], ["O", 0.6455, 0.6371, 0.7046], ["N", 0.3693, 0.3992, 0.9064], ["Al", 0.7993, 0.4111, 0.837], ["Al", 0.6238, 0.9164, 0.8795], ["N", 0.1462, 0.0719, 0.7199], ["O", 0.9117, 0.0799, 0.7571], ["Al", 0.1561, 0.5089, 0.7286], ["N", 0.8838, 0.0637, 0.8141], ["N", 0.0896, 0.9999, 0.8328], ["O", 0.3506, 0.6197, 0.9576], ["O", 0.0646, 0.0052, 0.9637], ["O", 0.3781, 0.3087, 0.701], ["Al", 0.2372, 0.7447, 0.7762], ["Al", 0.2486, 0.1431, 0.8176], ["O", 0.6111, 0.3333, 0.8266], ["N", 0.2158, 0.2145, 0.7828], ["O", 0.2044, 0.365, 0.654], ["O", 0.5492, 0.5344, 0.8542], ["Al", 0.3432, 0.8371, 0.6731], ["O", 0.9065, 0.8269, 0.8783], ["Al", 0.4551, 0.7802, 0.9357], ["Al", 0.8305, 0.1513, 0.7325], ["O", 0.7994, 0.2623, 0.8552], ["O", 0.5124, 0.4963, 0.9598], ["Al", 0.997, 0.6812, 0.9483], ["O", 0.044, 0.2152, 0.8733], ["Al", 0.2889, 0.4119, 0.7778], ["N", 0.8062, 0.6541, 0.6585], ["O", 0.3916, 0.9054, 0.7686], ["O", 0.8367, 0.6706, 0.9629], ["Al", 0.34, 0.5243, 0.6709], ["O", 0.6453, 0.0156, 0.7366], ["Al", 0.0842, 0.888, 0.8923], ["Al", 0.9612, 0.3857, 0.7846], ["Hf", 0.32, 0.7594, 0.8767], ["O", 0.7624, 0.4789, 0.6987], ["O", 0.4933, 0.5236, 0.6577], ["N", 0.0265, 0.0428, 0.6616], ["O", 0.4219, 0.4265, 0.7522], ["Al", 0.3414, 0.4605, 0.9432], ["O", 0.9629, 0.8099, 0.7021], ["O", 0.7463, 0.2273, 0.7037], ["Al", 0.5164, 0.5783, 0.8907], ["O", 0.6717, 0.7912, 0.8167], ["O", 0.1804, 0.838, 0.8676], ["O", 0.7269, 0.8709, 0.6578], ["O", 0.6242, 0.0512, 0.7987], ["Al", 0.6522, 0.3878, 0.7877], ["Al", 0.544, 0.6055, 0.818], ["O", 0.2513, 0.4629, 0.7044], ["N", 0.0454, 0.3418, 0.8149], ["O", 0.4319, 0.8741, 0.7066], ["O", 0.4902, 0.8996, 0.8565], ["O", 0.5518, 0.9538, 0.9573], ["O", 0.5376, 0.2664, 0.8845], ["O", 0.5881, 0.3357, 0.6585], ["O", 0.127, 0.409, 0.7615], ["N", 0.6665, 0.57, 0.9115], ["Al", 0.8122, 0.3564, 0.9487], ["O", 0.8241, 0.5263, 0.8642], ["O", 0.2376, 0.5638, 0.8637], ["O", 0.325, 0.2575, 0.849], ["O", 0.81, 0.2041, 0.9604], ["Al", 0.1164, 0.9546, 0.6824], ["N", 0.1346, 0.0753, 0.9037], ["O", 0.2732, 0.674, 0.7449], ["O", 0.8278, 0.9399, 0.7066], ["Hf", 0.8765, 0.8937, 0.8366], ["Al", 0.9286, 0.2087, 0.8431], ["Al", 0.4751, 0.06, 0.7905], ["Hf", 0.8881, 0.6605, 0.7809], ["O", 0.3399, 0.6798, 0.6583], ["O", 0.66, 0.35, 0.9634], ["Al", 0.0314, 0.1783, 0.7895], ["Hf", 0.7138, 0.9498, 0.786], ["Hf", 0.1655, 0.2289, 0.6895], ["O", 0.1526, 0.7977, 0.9627], ["O", 0.2916, 0.1276, 0.659], ["N", 0.993, 0.4923, 0.7129], ["N", 0.8315, 0.7869, 0.7581], ["O", 0.196, 0.3096, 0.9584], ["N", 0.1659, 0.8209, 0.6654], ["O", 0.8456, 0.2917, 0.7549], ["O", 0.5067, 0.2218, 0.7725], ["O", 0.5592, 0.7633, 0.7579], ["O", 0.7319, 0.4785, 0.7525], ["Al", 0.2226, 0.249, 0.8816], ["O", 0.9739, 0.2173, 0.7025], ["Al", 0.1848, 0.1389, 0.9428], ["Hf", 0.3524, 0.2202, 0.7432], ["O", 0.6524, 0.0682, 0.9024], ["Al", 0.9472, 0.0532, 0.896], ["Al", 0.805, 0.3981, 0.7282], ["O", 0.3233, 0.7965, 0.918], ["Al", 0.5676, 0.0625, 0.7055], ["N", 0.5246, 0.7452, 0.9], ["Al", 0.6816, 0.225, 0.8856], ["Al", 0.6441, 0.5106, 0.6764], ["Al", 0.4437, 0.2162, 0.68], ["Al", 0.215, 0.5265, 0.8261], ["O", 0.8545, 0.0287, 0.9275], ["O", 0.7469, 0.3459, 0.9143], ["O", 0.9913, 0.7178, 0.9117], ["O", 0.4886, 0.006, 0.6608], ["Al", 0.6819, 0.6569, 0.9468], ["O", 0.9646, 0.5078, 0.9597], ["O", 0.465, 0.142, 0.7125], ["Hf", 0.1372, 0.8501, 0.8245], ["N", 0.3648, 0.5346, 0.8071], ["Hf", 0.6279, 0.6291, 0.7489], ["Hf", 0.5482, 0.3548, 0.9265], ["Al", 0.7869, 0.7817, 0.6843], ["Al", 0.51, 0.3533, 0.8539], ["Al", 0.7184, 0.0514, 0.9376], ["O", 0.3263, 0.0319, 0.8117], ["O", 0.3639, 0.1972, 0.9545], ["Al", 0.8637, 0.0394, 0.6733], ["O", 0.6374, 0.5495, 0.793], ["N", 0.855, 0.4606, 0.7991], ["Al", 0.4588, 0.8316, 0.7421], ["O", 0.9602, 0.4699, 0.6562], ["O", 0.8027, 0.9849, 0.8688], ["O", 0.8463, 0.1758, 0.6559], ["O", 0.9187, 0.7391, 0.8209], ["O", 0.2059, 0.6821, 0.8128], ["Al", 0.9496, 0.9409, 0.7336], ["Hf", 0.9592, 0.6271, 0.684], ["Al", 0.8331, 0.642, 0.8898], ["O", 0.0958, 0.7769, 0.7768], ["O", 0.6473, 0.7844, 0.9594], ["Al", 0.9123, 0.3267, 0.6821]]}, "definitions": "The barrier for holes is the channel's valence edge less the insulator's, and that for electrons is the insulator's conduction edge less the channel's. By our own rule, the glass's valence edge passes over one filled level for every 20 anions, which in oxides usually puts it 0.2 to 0.7 eV under the highest, and with nitrogen can put it further. Its conduction edge passes over up to as many empty levels that are spread over fewer than ten atoms.", "run_times": ["r²SCAN and HSE06 on the channel's crystal (4 atoms): 11 s on 16 vCPUs (Intel Xeon).", "melt, quench and vibrations of the glass with PET-MAD, 6 runs (123 atoms): 2,396 to 3,025 s each on 4 vCPUs (AMD EPYC).", "r²SCAN relaxation of the glass in the DFT code, 6 runs (123 atoms): 190 to 722 s each on 16 vCPUs (Intel Xeon).", "levels of the glass in the DFT code, once with HSE06 and twice with dielectric-dependent PBE0, 6 runs (123 atoms): 408 to 781 s each on 16 vCPUs (Intel Xeon).", "melt and quench of the insulator on the channel with PET-MAD, 10 runs (299 atoms): 729 to 2,832 s each on 16 vCPUs (AMD EPYC, Intel Xeon).", "r²SCAN relaxation of the stack in the DFT code, 10 runs (389 atoms): 439 to 1,139 s each on 16 vCPUs (AMD EPYC, Intel Xeon)."]}